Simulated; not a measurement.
{"series": "On bare hexagonal La₂O₃(0001), one La atom takes 2 of an anionic ligand", "what_changes": "the ligand", "about": "These values are gathered from the members' own records, and the series may have further members that aren't given here. A pair of members is compared in the methods that have both. The methods disagree on it if two put it in opposite orders, each by more than any stated margin, and it's otherwise too close to tell if one is within that margin. Signs are counted likewise. A percentage is null where the mean size is within the margin. Agreement between methods doesn't show that they're right.", "quantities": [{"quantity": "the energy to take up the last ligand from its acid, in eV", "methods_and_checks": ["A model of a step in thermal atomic layer etching. Materials and reagents are varied systematically, so this pair needn't be a known or workable etch. Each value is the energy of its equation's right side less the left, so a large positive one is a very unfavourable step. What isn't in square brackets is a gas. Each gas is the one written molecule, though some would condense or form dimers, as those of Al and Ga do strongly. Plane-wave PAW DFT, with no zero-point terms. Learned potentials proposed the structures, r²SCAN+rVV10 converged them, and any other method is a single point on those. RPBE has no dispersion term, so can put a state that dispersion binds, as it does a large adsorbed molecule, far too high. This sort missed our check against whether acetylacetone etches oxide powders continuously, a little or not at all, which tests only an order. Over 9 cases, the energy of an atom's whole removal from one flat face in r²SCAN+rVV10 put 7 of 20 like pairs (35%) in the measured order, where the mark was 75% and chance gives 50%. So these energies alone don't tell which oxides an acid etches. No other acid was tested. Split afterwards, 4 of 6 pairs of one valence were right, but only 3 of the other 14. The likely reason is that these energies lack the entropy of the gas that is used up, and so favour a metal that takes more ligands. With two or more ligands on the atom, one search alone can miss a far lower form. "], "members": [{"member": "CH₃COO", "note": "[La with 1 CH₃COO, 1 H] + CH₃COOH → [La with 2 CH₃COO, 2 H].", "r²SCAN+rVV10": -2.2, "HSE06-D3(BJ)": -2.16, "rev-vdW-DF2": -1.86, "RPBE": -0.83, "ωB97M-V": -2.3}, {"member": "HCOO", "note": "[La with 1 HCOO, 1 H] + HCOOH → [La with 2 HCOO, 2 H].", "r²SCAN+rVV10": -2.22, "HSE06-D3(BJ)": -2.19, "rev-vdW-DF2": -1.93, "RPBE": -1.12, "ωB97M-V": -2.31}, {"member": "OCH₃", "note": "[La with 1 OCH₃, 1 H] + CH₃OH → [La with 2 OCH₃, 2 H].", "r²SCAN+rVV10": -1.41, "HSE06-D3(BJ)": -1.36, "rev-vdW-DF2": -1.2, "RPBE": -0.42, "ωB97M-V": -1.43}, {"member": "acac", "note": "[La with 1 acac, 1 H] + Hacac → [La with 2 acac, 2 H]. acac is acetylacetonate. Its own record lists a doubt.", "r²SCAN+rVV10": -2.27, "HSE06-D3(BJ)": -2.37, "rev-vdW-DF2": -1.94, "RPBE": -0.63, "ωB97M-V": -2.46}, {"member": "acnac", "note": "[La with 1 acnac, 1 H] + Hacnac → [La with 2 acnac, 2 H]. acnac is 4-iminopent-2-en-2-olate. Its own record lists a doubt.", "r²SCAN+rVV10": -1.78, "HSE06-D3(BJ)": -1.98, "rev-vdW-DF2": -1.44, "RPBE": 0.1, "ωB97M-V": -1.9}, {"member": "hfac", "note": "[La with 1 hfac, 1 H] + Hhfac → [La with 2 hfac, 2 H]. hfac is hexafluoroacetylacetonate.", "r²SCAN+rVV10": -2.94, "HSE06-D3(BJ)": -2.88, "rev-vdW-DF2": -2.48, "RPBE": -0.91, "ωB97M-V": -3.04}, {"member": "tfac", "note": "[La with 1 tfac, 1 H] + Htfac → [La with 2 tfac, 2 H]. tfac is trifluoroacetylacetonate. Its own record lists a doubt.", "r²SCAN+rVV10": -2.6, "HSE06-D3(BJ)": -2.63, "rev-vdW-DF2": -2.17, "RPBE": -0.6, "ωB97M-V": -2.77}], "agreement": {"margin": 0.03, "all methods but RPBE": {"on_each_member's_sign": {"agree": 7, "disagree": 0}, "on_each_pair's_order": {"agree": 19, "disagree": 0, "too_close_to_tell": 2}}, "all methods": {"on_each_member's_sign": {"agree": 6, "disagree": 1}, "on_each_pair's_order": {"agree": 13, "disagree": 6, "too_close_to_tell": 2}}, "HSE06-D3(BJ) against r²SCAN+rVV10": {"on_each_member's_sign": {"agree": 7, "disagree": 0}, "on_each_pair's_order": {"agree": 20, "disagree": 0, "too_close_to_tell": 1}, "mean_difference": -0.0214, "mean_absolute_difference_as_percent_of_the_mean_size": 3.3, "mean_absolute_difference_in_changes_between_members_as_percent_of_their_mean_size": 18.3}, "rev-vdW-DF2 against r²SCAN+rVV10": {"on_each_member's_sign": {"agree": 7, "disagree": 0}, "on_each_pair's_order": {"agree": 19, "disagree": 0, "too_close_to_tell": 2}, "mean_difference": 0.343, "mean_absolute_difference_as_percent_of_the_mean_size": 15.6, "mean_absolute_difference_in_changes_between_members_as_percent_of_their_mean_size": 16.5}, "ωB97M-V against r²SCAN+rVV10": {"on_each_member's_sign": {"agree": 7, "disagree": 0}, "on_each_pair's_order": {"agree": 20, "disagree": 0, "too_close_to_tell": 1}, "mean_difference": -0.113, "mean_absolute_difference_as_percent_of_the_mean_size": 5.1, "mean_absolute_difference_in_changes_between_members_as_percent_of_their_mean_size": 11.0}, "RPBE against r²SCAN+rVV10": {"on_each_member's_sign": {"agree": 6, "disagree": 1}, "on_each_pair's_order": {"agree": 13, "disagree": 6, "too_close_to_tell": 2}, "mean_difference": 1.57, "mean_absolute_difference_as_percent_of_the_mean_size": 71.4, "mean_absolute_difference_in_changes_between_members_as_percent_of_their_mean_size": 86.2}}}]}